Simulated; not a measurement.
{"formula": "MnFe6Ge6", "space_group": "P6/mmm", "property": "vacancy", "of": {"defect": "Fe vacancy", "ends_as": "Mn on Fe's site, 4.8 Å from a vacancy of Mn", "charge": 0}, "method": {"name": "r²SCAN supercell, relaxed in a fixed cell", "program": "dft", "known_error": "In 25 pure metals the vacancy's energy was 0.3 eV from the measured one on average and up to 1.1 eV off; no alloy or metallic compound was checked, and of magnetic compounds only two oxides, whose O vacancies were 0.3 and 0.9 eV too high."}, "notes": ["It is in a ferromagnetic supercell of 52 atoms that repeats every 9.5 Å.", "In the compound the chemical potential of Fe is at most its element's, and wherever it is lower, the vacancy costs less by as much.", "The remaining notes are on the crystal's structure and ground state.", "r²SCAN puts the magnetic metals Cr, Fe and Co too low in energy beside many of their compounds, so one that has been made can seem unstable, most of all where that element is among its competing phases.", "r²SCAN can give a metal moments that are too large, or that the real one lacks, and can choose the wrong order."], "structure": {"cell": {"a": 5.012, "c": 8.121}, "sites": [["Mn", "1a", 0, 0, 0], ["Fe", "6i", 0.5, 0, 0.2484], ["Ge", "2c", "1/3", "2/3", 0], ["Ge", "2d", "1/3", "2/3", 0.5], ["Ge", "2e", 0, 0, 0.3383]], "relaxed_in": "r²SCAN", "starting_structure": "a calculated one, made by putting other elements into a structure from the Materials Project or the Crystallography Open Database and relaxing it with the learned potential PET-OMat"}, "values": {"formation_energy_with_its_atom_put_in_its_element_eV": 0.39, "the_same_with_no_atom_moved_eV": 0.92, "element_as": "ferromagnetic bcc Fe (space group Im-3m)", "change_of_net_moment_muB": -4.3}, "ground_state": {"method": "r²SCAN", "program": "dft", "energy_above_hull_meV_per_atom": 37, "magnetic_order": "ferromagnetic"}, "notes_on_the_results": {"notes": ["Relaxing moves the nearest atoms: 6 Ge by under 0.01 Å on average; 4 Fe by 0.02 Å outwards. One Mn atom moves into the empty site and leaves its own, so the defect is an antisite, 4.8 Å from a vacancy of Mn. The distances that shorten by 0.4 Å or more, to under 3.6 Å, are 2 Fe–Mn from 3.22 to 2.52 Å, 2 Fe–Mn from 6.93 to 2.53 Å, 1 Ge–Mn from 5.79 to 2.48 Å, 1 Ge–Mn from 7.07 to 2.51 Å, 1 Ge–Mn from 4.99 to 2.52 Å, 2 Ge–Mn from 5.72 to 2.60 Å and 2 more, which may include new bonds.", "A learned potential (PET-OMat) gave DFT its first guess, and found no other low minimum by pushing the atoms around this vacancy. The potential also relaxed nearby atoms of other elements into the empty site. Only its lowest result was a further starting structure for DFT, with one Mn moved in from 4.8 Å away, though the nearest Mn lies at 3.2 Å. That led to the lowest form. A form with the site still empty could persist behind a barrier, which wasn't calculated. Such a search can miss a still lower form. Also relaxed: the same site from its first guess, 0.38 eV higher (its largest move is Ge's 0.10 Å)."]}, "run_times": {"this_property": ["The learned potential PET-OMat, relaxations of a supercell with a vacancy (51 atoms, 1 defect position): 22 s on 16 vCPUs (Intel Xeon).", "r²SCAN relaxation in a fixed cell (51 atoms, 3×3×3 k-mesh, spin-polarised, 4 steps): 75 s on 16 vCPUs (AMD EPYC).", "r²SCAN single point, 2 runs (13 atoms, spin-polarised): 14 s (108 k-points) and 72 s (864 k-points) on 4 vCPUs.", "r²SCAN single point, 2 runs (51 atoms, spin-polarised): 62 s (3×3×3 k-mesh) and 4.1 min (6×6×6 k-mesh) on 16 vCPUs (AMD EPYC).", "r²SCAN relaxation in a fixed cell, 2 runs (3×3×3 k-mesh, spin-polarised): 4.2 min (52 atoms, 4 steps) and 4.3 min (51 atoms, 5 steps) on 16 vCPUs (Intel Xeon).", "r²SCAN single point, 2 runs (51 atoms, 3×3×3 k-mesh, spin-polarised): 6.5 to 20 min each on 4 vCPUs (Intel Xeon).", "r²SCAN single point (51 atoms, 6×6×6 k-mesh, spin-polarised): 8.1 min on 16 vCPUs (Intel Xeon).", "Together these used 8.1 vCPU-hours.", "Its runs, timed or not, include those on the perfect crystal, but not any shared ones behind its element's energy.", "Besides those, the learned potential PET-OMat, relaxations with an atom of another element moved into the empty site: 6 min on 16 vCPUs (AMD EPYC), for 64 vacancies at once."]}}